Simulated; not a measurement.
{"formula": "K3Bi3USe8", "space_group": "R-3m", "property": "electric field gradients and quadrupole couplings", "method": {"name": "r²SCAN+rVV10", "program": "dft", "known_error": "In our tests on 74 crystals, none a known magnet or with a U, 83 quadrupole couplings lay typically 10% from the measured ones, but small ones can be far off, and in four salts with nearly degenerate d orbitals Fe's Mössbauer splittings were mostly 1.6 to 3 times too large."}, "notes": ["The gradients are for atoms at rest. Vzz is the tensor's principal value of largest size. A coupling is the size of eQVzz/h, for the isotope's tabulated quadrupole moment Q (Stone, IAEA, INDC(NDS)-0833, 2021, and for Bi arXiv:2503.19488). A site's number counts its element's sites in the structure's order. The gradients are calculated with harder PAW data than usual, which can change the gradients at elements other than Bi by about a tenth.", "Spin–orbit coupling is left out, which can move the gradients at and beside Bi and U. In our tests it moved some heavy elements' by next to nothing, and Bi's in Bi₂Se₃ by over half.", "The remaining notes are on the crystal's structure and ground state.", "A partly filled 5f shell has several states in r²SCAN, and a calculation can end in one that is up to 0.1 eV per atom above the lowest, with another gap and another ranking of the magnetic orders.", "The ground state's moments on uranium are the spins alone, without the orbital moments that spin–orbit coupling brings. The real moments on uranium, and their order, may be quite different, or they may vanish.", "r²SCAN puts the filled 5f levels of uranium too high and the empty ones too low, so the real gap may be much wider than r²SCAN's.", "The ground state's band edges weren't searched for again with spin–orbit coupling, so its gap with that may be too wide. The ground state's two gaps alone don't show whether spin–orbit coupling has inverted the bands.", "With spin–orbit coupling a gap in r²SCAN+rVV10 is usually too narrow, unless the bands are inverted, so it needn't be nearer the real one than the gap without.", "r²SCAN+rVV10 can choose the wrong magnetic order, or give one to a crystal that really has none."], "caution": "The crystal's structure or ground state is in some doubt; see the notes after the results.", "structure": {"cell": {"a": 8.442, "c": 23.144}, "sites": [["K", "9d", 0.5, 0, 0.5], ["Bi", "9e", 0.5, 0, 0], ["U", "3a", 0, 0, 0], ["Se", "6c", 0, 0, 0.2615], ["Se", "18h", 0.1621, 0.8379, 0.0692]], "relaxed_in": "r²SCAN+rVV10", "starting_structure": "a calculated one from the Alexandria database"}, "values": {"sites": {"K": {"Vzz_1e21_V_per_m2": -1.25, "asymmetry": 0.23, "isotope": "39K", "quadrupole_coupling_size_MHz": 1.83, "highest_NQR_line_MHz": 0.922}, "Bi": {"Vzz_1e21_V_per_m2": 7.36, "asymmetry": 0.72, "Vzz_axis": "at right angles to c", "isotope": "209Bi", "quadrupole_coupling_size_MHz": 75.1, "highest_NQR_line_MHz": 12.0}, "U": {"Vzz_1e21_V_per_m2": null}, "Se1": {"Vzz_1e21_V_per_m2": -1.23, "asymmetry": 0.17}, "Se2": {"Vzz_1e21_V_per_m2": -14.6, "asymmetry": 0.05}}}, "ground_state": {"method": "r²SCAN+rVV10", "program": "dft", "energy_above_hull_meV_per_atom": 5, "magnetic_order": "antiferromagnetic"}, "notes_on_the_results": {"notes": ["In 10²¹ V/m², Vzz comes out as −7.52 (asymmetry 0.78) at U. That isn't given as a value, since the f shell may be partly filled, and this calculation can't be relied on for which of its orbitals are filled.", "By Löwdin's projections, Bi's p orbital along the axis of Vzz holds 0.72 electrons, and the two across it 0.75 each on average. These counts move charge from anions to cations, so they compare only between sites with like neighbours, and to about 0.03 electron. In our tests an imbalance of under 0.2 electron followed the gradient poorly.", "The gradients are those of the magnetic state, whose order, uneven filling of the orbitals or slight distortion can give a site a gradient or an asymmetry that the structure's symmetry forbids. Where it makes a site's atoms differ, the largest is given. Vzz runs from +5.80 to +7.36 at Bi. An NQR line leaves out the hyperfine field of that order, which would split it.", "The remaining notes are on the crystal's structure and ground state.", "In its magnetic order, a distortion strains the crystal by up to 0.3%, which is averaged out in the structure that is given."]}, "run_times": {"this_property": ["r²SCAN+rVV10 single point with electric field gradients, with its SCF unconverged (30 atoms, 48 k-points, spin-polarised, 800 eV cutoff): 51 min on 16 vCPUs (AMD EPYC).", "r²SCAN+rVV10 single point with electric field gradients (30 atoms, 48 k-points, spin-polarised, 800 eV cutoff): 75 min on 16 vCPUs (Intel Xeon).", "r²SCAN+rVV10 single point (30 atoms, 48 k-points, spin-polarised): 13 min on 16 vCPUs (Intel Xeon).", "Together these used 37 vCPU-hours."]}}